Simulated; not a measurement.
{"material": "amorphous SiO₂/largely crystalline HfO₂ with an oxide layer of Gd, at 3.6×10¹⁴ cations/cm²", "family": "thinner and thicker dipole layers between amorphous silica and largely crystalline hafnia", "design": {"dopant": "Gd", "codopant": null, "share": 50, "cations": 4}, "added_cations_1e14_per_cm2": {"Gd": 3.63}, "method": "Learned potentials made this structure. NEP89 quenched the two films, and PET-MAD relaxed them, and then, with every mass set to 25 u, melted the middle of the stack at 5000 K, held it at 3200 K for 4.5 ps, cooled it to 1400 K in 9 ps and then to 100 K, and relaxed it. r²SCAN in VASP at 420 eV (PAW, Γ point, dipole correction) then relaxed it for up to 12 steps, towards 0.12 eV/Å. Atoms tagged 0 stayed where the potentials put them, and those tagged 2 moved as one body. A threshold shift is the vacuum step of a blank, which is the same stack with a layer of HfO₂, less this stack's. The learned potential is poor for open 4f shells, so it melted Y in place of Gd, and only the DFT relaxation tells the two apart. There Gd is trivalent, with its 4f electrons held in the core, so their levels are left out of the gap. Our DFT code has no PAW file of Eu, Gd or Yb with 4f in the core, so VASP calculated these cells. The undoped ones are our DFT code's. The blank's layer has as many cations as this one. What HSE06 adds to the blank is taken from a blank with eight. No cell was tested for whether bonds still join the silica to the hafnia.", "check_against_measurements": "At this dose the method failed its check. With La, Al and Y, mean shifts from the blank were 0.165 V off, where predicting no shift gives 0.166, though the three came out in the measured order. From the stack with no layer, which wasn't the check's zero, they were 0.05 V off. The measured values were interpolated or scaled from other doses, and the other elements and quantities are unchecked at this one. Measured with Gd alone, in other stacks: about −0.35 V from a cap of unknown dose, though +0.11 V without the gate's silicon overlayer (Caraveo-Frescas et al., Applied Physics Letters, 2012).", "limits": "There is no silicon channel, gate metal or fixed charge, and the layer was put at the interface by hand. The potentials have no explicit long-range electrostatics. PET-MAD's energies favour large dipoles more than r²SCAN's do, so it probably exaggerates differences between layers. The slab's free faces can set its gap. The melt's height is fixed by an assumed volume for each oxide, which the added thickness mostly repeats.", "note": "This is one small glass. Its step scatters from glass to glass by 0.6 to 1.2 V, depending on the layer, so only the mean of many is a prediction. A state's shares are of its weight inside VASP's PAW spheres, and another division would give other shares.", "zero_of_the_shifts": "The blank only adds HfO₂ to HfO₂, which should shift nothing, yet its vacuum step lies 0.21 ± 0.05 V from that of the stack with no layer, for an unknown cause. So the zero of these shifts is unsure by about that much, and those from the blank were mostly more negative than the measured ones.", "threshold_shift_of_all_cells_V": {"mean": -0.266, "standard_error": 0.08, "cells": 127, "mean_from_the_stack_with_no_layer": -0.051}, "r2SCAN": {"vacuum_step_hafnia_less_silica_eV": -0.489, "slab_gap_eV": 3.657, "highest_filled_state_shares": {"O": 0.89, "Si": 0.0, "Hf": 0.07, "Gd": 0.04}, "lowest_empty_state_shares": {"O": 0.17, "Si": 0.03, "Hf": 0.53, "Gd": 0.27}, "threshold_shift_V": -0.434, "largest_force_left_eV_per_angstrom": 0.174, "dopants": {"Gd": {"effective_coordination_number": 5.32, "oxygen_bond_angstrom": 2.278, "share_of_its_oxygens_on_Si": 0.56, "share_of_its_oxygens_on_Hf": 0.67}}, "Si_O_Si_bridges": 41, "oxygens_on_one_Si": 14, "O_O_bonds": 0}, "structure_from_the_learned_potentials": {"cell_angstrom": [10.5, 10.5, 28.0], "elements": "O O Si Si Si O O O Si O O Si O O Si O Si O Si Si O O O O O Si O Si O O O O Si O Si Si O O Si O O O O Si O O O O O O Si O O Si O O O O O O Si O Si O Si Si O O O Si Si O O O O O O O Hf O O Hf O Hf O Hf Hf O Hf O Hf Hf O O Hf O O O Hf O O O O O O Hf O O Hf O O Hf O O Hf O Hf O Hf O Hf Hf Hf O Hf O Hf O O O Hf O O O O O O O O O Hf O O Hf O O Gd Gd Gd O Gd O O O", "tags": "1110001110011001101110100001111000000010001001111010111100111110101110002211112111212211122112112221222112211121111121111221221112121211221111121111111111", "positions_angstrom": [[5.701, 8.697, 10.449], [9.592, 0.891, 10.547], [0.934, 6.812, 10.649], [5.177, 0.056, 6.817], [10.236, 8.836, 7.202], [8.065, 0.122, 8.516], [9.815, 4.437, 12.541], [3.533, 9.935, 9.755], [7.432, 9.907, 14.53], [1.141, 4.42, 7.596], [4.697, 5.555, 5.636], [0.926, 4.554, 12.487], [8.716, 9.359, 13.647], [2.021, 5.082, 5.231], [1.091, 3.98, 6.03], [2.005, 7.964, 11.04], [4.534, 8.773, 13.659], [6.965, 6.523, 6.779], [9.118, 10.153, 9.647], [4.835, 4.911, 9.444], [1.049, 6.521, 9.084], [5.476, 10.496, 8.38], [8.135, 6.826, 9.181], [4.266, 1.364, 6.417], [8.49, 2.088, 6.787], [3.159, 6.142, 5.762], [2.283, 10.496, 5.446], [5.163, 10.074, 9.882], [1.436, 5.401, 11.248], [1.63, 0.253, 10.88], [5.026, 6.307, 10.228], [9.384, 10.019, 6.406], [2.674, 8.983, 5.96], [4.204, 9.258, 6.537], [2.622, 1.268, 6.43], [8.585, 3.684, 6.443], [8.774, 4.814, 7.623], [2.877, 6.382, 7.349], [2.575, 0.739, 9.557], [6.706, 0.15, 6.21], [2.934, 7.616, 5.078], [1.292, 8.655, 6.791], [0.251, 0.303, 14.468], [8.154, 0.487, 6.938], [1.854, 2.555, 5.851], [8.397, 9.08, 10.618], [3.216, 4.743, 9.286], [6.008, 9.482, 13.849], [5.476, 3.82, 10.441], [9.471, 7.399, 7.01], [9.078, 4.096, 13.993], [7.084, 4.106, 5.852], [7.243, 6.96, 11.606], [10.31, 9.303, 14.0], [5.621, 0.725, 10.917], [4.851, 7.479, 12.683], [10.009, 3.853, 5.597], [5.543, 4.683, 8.0], [3.37, 9.597, 12.722], [9.926, 7.07, 11.145], [8.436, 7.472, 10.63], [7.555, 3.325, 16.611], [2.054, 9.39, 11.773], [2.164, 1.002, 7.989], [5.684, 7.321, 11.288], [2.068, 5.464, 8.412], [9.925, 2.7, 14.346], [3.181, 2.092, 10.143], [7.548, 3.913, 13.695], [8.352, 6.4, 7.642], [6.032, 5.204, 6.526], [10.206, 9.215, 8.783], [9.317, 3.256, 21.278], [1.811, 10.117, 20.659], [10.133, 1.728, 19.519], [7.362, 6.76, 20.458], [2.841, 8.066, 19.163], [4.736, 6.77, 17.409], [3.254, 8.517, 21.107], [0.209, 8.061, 14.904], [7.585, 4.321, 19.213], [8.772, 8.223, 17.481], [9.896, 8.601, 22.922], [5.844, 3.55, 20.049], [1.842, 1.522, 22.584], [3.023, 1.481, 20.921], [0.316, 1.738, 15.916], [4.974, 5.65, 19.989], [4.676, 2.353, 11.376], [4.071, 3.299, 21.073], [8.628, 1.338, 21.073], [0.637, 0.064, 18.933], [10.003, 0.429, 17.174], [6.752, 4.673, 21.818], [5.948, 10.387, 19.989], [5.374, 1.317, 16.466], [9.708, 6.951, 21.036], [7.154, 7.664, 22.849], [5.879, 6.537, 21.897], [2.561, 10.282, 17.551], [9.822, 10.092, 20.782], [1.447, 3.473, 20.784], [1.923, 8.569, 22.737], [6.716, 2.131, 21.047], [4.525, 4.332, 15.585], [0.568, 6.843, 22.497], [1.665, 6.733, 20.799], [4.656, 1.32, 19.34], [6.046, 7.303, 18.884], [2.262, 5.037, 18.927], [1.834, 4.948, 22.807], [3.772, 1.572, 17.544], [10.206, 3.277, 17.172], [7.755, 9.328, 16.077], [8.595, 4.758, 17.499], [2.093, 1.806, 18.973], [8.662, 5.161, 21.038], [0.62, 9.406, 12.58], [0.679, 3.401, 18.944], [4.503, 2.653, 13.305], [1.1, 6.866, 18.777], [2.965, 5.094, 21.098], [0.454, 3.305, 22.478], [7.5, 1.001, 14.705], [8.324, 8.46, 21.444], [9.838, 1.34, 22.765], [3.593, 8.584, 17.17], [10.043, 5.063, 19.261], [7.743, 8.708, 19.074], [7.321, 10.254, 21.441], [3.708, 5.073, 17.287], [9.858, 5.131, 22.818], [2.28, 2.047, 15.984], [5.338, 8.309, 20.66], [0.03, 8.631, 18.563], [2.072, 7.142, 16.959], [3.884, 6.684, 22.159], [4.25, 10.441, 21.345], [1.57, 3.058, 12.531], [5.272, 9.185, 18.25], [0.753, 6.202, 15.554], [4.514, 3.507, 18.185], [7.544, 6.596, 17.525], [0.63, 10.19, 22.372], [10.072, 6.507, 17.24], [3.914, 8.564, 15.127], [7.576, 1.119, 17.054], [2.849, 3.597, 14.487], [6.123, 2.911, 14.891], [7.512, 0.847, 19.084], [0.044, 1.388, 12.35], [9.468, 5.166, 15.173], [1.498, 5.335, 13.798], [1.978, 4.722, 16.246]]}, "structure_after_r2SCAN": {"cell_angstrom": [10.5, 10.5, 28.0], "elements": "O O Si Si Si O O O Si O O Si O O Si O Si O Si Si O O O O O Si O Si O O O O Si O Si Si O O Si O O O O Si O O O O O O Si O O Si O O O O O O Si O Si O Si Si O O O Si Si O O O O O O O Hf O O Hf O Hf O Hf Hf O Hf O Hf Hf O O Hf O O O Hf O O O O O O Hf O O Hf O O Hf O O Hf O Hf O Hf O Hf Hf Hf O Hf O Hf O O O Hf O O O O O O O O O Hf O O Hf O O Gd Gd Gd O Gd O O O", "tags": "1110001110011001101110100001111000000010001001111010111100111110101110002211112111212211122112112221222112211121111121111221221112121211221111121111111111", "positions_angstrom": [[5.626, 8.613, 10.397], [9.546, 0.884, 10.497], [0.811, 6.646, 10.692], [5.177, 0.056, 6.817], [10.236, 8.836, 7.202], [8.065, 0.122, 8.516], [9.49, 4.196, 12.529], [3.47, 9.833, 9.65], [7.177, 9.643, 14.631], [1.141, 4.42, 7.596], [4.697, 5.555, 5.636], [0.601, 4.349, 12.473], [8.449, 9.115, 13.711], [2.021, 5.082, 5.231], [1.091, 3.98, 6.03], [1.881, 7.746, 11.204], [4.294, 8.552, 13.712], [6.965, 6.523, 6.779], [9.096, 10.119, 9.637], [4.81, 4.822, 9.44], [1.044, 6.491, 9.118], [5.476, 10.496, 8.38], [8.083, 6.824, 9.171], [4.266, 1.364, 6.417], [8.49, 2.088, 6.787], [3.159, 6.142, 5.762], [2.283, 10.496, 5.446], [5.085, 9.999, 9.849], [1.166, 5.171, 11.233], [1.516, 0.006, 10.858], [5.014, 6.2, 10.231], [9.384, 10.019, 6.406], [2.674, 8.983, 5.96], [4.204, 9.258, 6.537], [2.622, 1.268, 6.43], [8.585, 3.684, 6.443], [8.774, 4.814, 7.623], [2.877, 6.382, 7.349], [2.465, 0.605, 9.574], [6.706, 0.15, 6.21], [2.934, 7.616, 5.078], [1.292, 8.655, 6.791], [-0.044, 0.032, 14.585], [8.154, 0.487, 6.938], [1.854, 2.555, 5.851], [8.376, 9.053, 10.619], [3.186, 4.696, 9.278], [5.736, 9.288, 13.96], [5.374, 3.673, 10.407], [9.471, 7.399, 7.01], [8.747, 3.822, 13.975], [7.084, 4.106, 5.852], [7.158, 6.947, 11.621], [10.054, 9.056, 14.037], [5.472, 0.614, 10.952], [4.698, 7.364, 12.636], [10.009, 3.853, 5.597], [5.543, 4.683, 8.0], [3.146, 9.432, 12.821], [9.809, 6.963, 11.163], [8.35, 7.44, 10.639], [7.125, 3.094, 16.689], [1.852, 9.209, 11.851], [2.164, 1.002, 7.989], [5.593, 7.261, 11.278], [2.068, 5.464, 8.412], [9.668, 2.48, 14.387], [3.012, 1.946, 10.256], [7.234, 3.522, 13.656], [8.352, 6.4, 7.642], [6.032, 5.204, 6.526], [10.206, 9.215, 8.783], [8.789, 2.907, 21.338], [1.283, 9.768, 20.72], [9.577, 1.42, 19.582], [6.833, 6.404, 20.538], [2.357, 7.753, 19.214], [4.273, 6.401, 17.507], [2.726, 8.168, 21.168], [-0.033, 7.763, 14.854], [7.048, 3.981, 19.279], [8.306, 7.869, 17.598], [9.368, 8.252, 22.983], [5.331, 3.22, 20.167], [1.314, 1.173, 22.645], [2.495, 1.132, 20.982], [-0.05, 1.486, 15.989], [4.443, 5.301, 20.085], [4.548, 2.248, 11.392], [3.543, 2.95, 21.134], [8.101, 0.989, 21.134], [0.064, -0.234, 19.062], [9.648, 0.173, 17.246], [6.225, 4.324, 21.879], [5.415, 10.029, 20.063], [5.003, 1.044, 16.565], [9.18, 6.602, 21.097], [6.627, 7.315, 22.91], [5.351, 6.188, 21.958], [2.29, 9.945, 17.475], [9.294, 9.743, 20.843], [0.919, 3.124, 20.845], [1.395, 8.22, 22.798], [6.202, 1.79, 21.125], [4.122, 4.046, 15.69], [0.04, 6.494, 22.558], [1.137, 6.384, 20.86], [4.123, 0.958, 19.42], [5.556, 6.955, 18.97], [1.733, 4.705, 18.972], [1.306, 4.599, 22.868], [3.355, 1.219, 17.585], [9.737, 2.967, 17.231], [7.446, 8.996, 16.148], [8.131, 4.481, 17.638], [1.544, 1.408, 19.017], [8.134, 4.812, 21.099], [0.392, 9.271, 12.618], [0.201, 3.076, 19.002], [4.197, 2.474, 13.292], [0.677, 6.586, 18.816], [2.438, 4.744, 21.159], [-0.074, 2.956, 22.539], [7.252, 0.733, 14.841], [7.796, 8.111, 21.505], [9.31, 0.991, 22.826], [3.199, 8.226, 17.169], [9.497, 4.678, 19.336], [7.273, 8.35, 19.18], [6.794, 9.905, 21.502], [3.23, 4.728, 17.357], [9.33, 4.782, 22.879], [1.899, 1.794, 16.066], [4.811, 7.96, 20.721], [-0.446, 8.312, 18.628], [1.643, 6.832, 16.998], [3.356, 6.335, 22.22], [3.722, 10.092, 21.406], [1.263, 2.859, 12.503], [4.827, 8.806, 18.31], [0.321, 5.905, 15.584], [3.983, 3.17, 18.278], [7.078, 6.267, 17.624], [0.102, 9.841, 22.432], [9.634, 6.188, 17.294], [3.652, 8.206, 15.147], [7.26, 0.9, 17.178], [2.475, 3.333, 14.506], [5.759, 2.64, 14.962], [6.991, 0.478, 19.188], [-0.189, 1.182, 12.43], [9.063, 4.928, 15.136], [1.118, 5.114, 13.818], [1.522, 4.426, 16.268]]}, "run_times": ["melt and quench of 2 cells with the learned potential PET-MAD, 64 runs (154 atoms): 1,945 to 4,539 s each on 4 vCPUs (AMD EPYC, Intel Xeon).", "r²SCAN relaxation in VASP, 128 runs (154 atoms): 628 to 22,147 s each on 16 vCPUs (AMD EPYC, Intel Xeon).", "HSE06 single point in VASP, 4 runs (154 atoms): 990 to 1,889 s each on 16 vCPUs (AMD EPYC)."]}